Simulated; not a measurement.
{"formula": "BiMn2InO6", "space_group": "R3", "property": "band gap and magnetic moments under pressure", "method": {"name": "r²SCAN+U (U = 1.7 eV on Mn), from cells of slightly less and more volume with the shape and atoms relaxed, at 0 K", "program": "dft", "known_error": "In our tests of r²SCAN on nine mostly stiff crystals without moments, the gap's dE/d ln V was on average 1.0 eV from the measured one and its dE/dP 7 meV per GPa, though a soft crystal's error per GPa can be many times that, and those tests say nothing of a magnet's slopes."}, "notes": ["The slopes leave out spin–orbit coupling, which can change them.", "The remaining notes are on the crystal's structure and ground state.", "In our tests on oxides of divalent Mn or Ni, the gap in r²SCAN with a U was mostly too narrow, by up to 1.8 eV.", "r²SCAN+U can choose the wrong magnetic order, or give one to a crystal that really has none."], "values": {"gap_slope_with_pressure_meV_per_GPa": -21.5, "gap_slope_with_log_volume_eV": 2.96, "least_direct_gap_slope_with_log_volume_eV": 3.6, "log_moment_slope_with_log_volume": 0.17, "hydrostatic_bulk_modulus_GPa": 137}, "structure": {"cell": {"a": 5.419, "c": 14.036}, "sites": [["Bi", "3a", 0, 0, 0], ["Mn", "3a", 0, 0, 0.2195], ["Mn", "3a", 0, 0, 0.7268], ["In", "3a", 0, 0, 0.512], ["O", "9b", 0.0605, 0.6931, 0.7964], ["O", "9b", 0.0883, 0.3343, 0.2911]], "relaxed_in": "r²SCAN+U (U = 1.7 eV on Mn)", "starting_structure": "a calculated one from the Alexandria database"}, "ground_state": {"method": "r²SCAN+U", "program": "dft", "energy_above_hull_meV_per_atom": 68, "band_gap_eV": 0.48, "band_gap_with_spin_orbit_eV": 0.47, "magnetic_order": "ferromagnetic"}, "notes_on_the_results": {"notes": ["With 2% less and more volume (steps of 0.02 in ln V), and the shape and atoms relaxed, in the same magnetic order, the pressure changes by +2.87 and −2.62 GPa, which is a bulk modulus of 137 GPa. Each 1% of volume changes a by 0.21% and c by 0.58%.", "The r²SCAN+U gap changes by −57 meV when squeezed and by +61 meV when stretched, so dE/d ln V is 2.96 eV and dE/dP is −21.5 meV per GPa.", "The least direct gap changes by −71 meV when squeezed and by +73 meV when stretched, so its dE/d ln V is 3.60 eV and its dE/dP is −26.2 meV per GPa.", "The integral of the spin density's size, which is 0.86 μB per atom, changes by −0.33% when squeezed and by +0.34% when stretched, so d ln m/d ln V is 0.17. The net moment doesn't change."]}, "run_times": {"this_property": ["r²SCAN+U relaxation in a fixed cell, 5 runs (10 atoms, 7×7×7 k-mesh, spin-polarised): from 18 s (2 steps) to 44 s (7 steps) on 16 vCPUs (AMD EPYC), summing to 2.3 min.", "r²SCAN+U single point with band energies, 3 runs (10 atoms, 7×7×7 k-mesh, spin-polarised): from 12 s (bands at 51 k-points) to 13 s (bands at 57 k-points) on 16 vCPUs (AMD EPYC), summing to 37 s.", "Together these used 46 vCPU-minutes."]}}